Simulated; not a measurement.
{"formula": "Mg6PdGa3", "space_group": "P2_1/m", "property": "Bader charges", "method": {"name": "r²SCAN, with Bader's analysis of the density", "program": "our DFT code", "known_error": "In our tests on over 100 crystals, our DFT code's and VASP's mean charges of an element differed by 0.01 e in the median, and by about 0.3 e at most, in perchlorates, where our DFT code's match a calculation with all the electrons."}, "notes": ["Sites are numbered by element in the order of the structure's list, and are given only where an element's atoms differ by 0.05 e or more.", "A Bader charge is not an oxidation state: in a salt it's usually smaller, and in an alloy it also counts how the atoms share the space.", "Our own script averages the atoms' charges, and gives any maximum of the density on a bond between two like atoms of a non-metal or metalloid to those atoms.", "Electrons between the atoms, as in an electride, count as an atom's unless the density has a maximum there."], "structure": {"cell": {"a": 7.972, "b": 4.744, "c": 10.56, "beta": 112.41}, "sites": [["Mg", "2e", 0.0051, 0.25, 0.3358], ["Mg", "2e", 0.2324, 0.25, 0.1409], ["Mg", "2e", 0.3954, 0.25, 0.9237], ["Mg", "2e", 0.5485, 0.25, 0.6921], ["Mg", "2e", 0.7483, 0.25, 0.5094], ["Mg", "2e", 0.986, 0.25, 0.8379], ["Pd", "2e", 0.3685, 0.25, 0.4168], ["Ga", "2e", 0.1718, 0.25, 0.629], ["Ga", "2e", 0.6175, 0.25, 0.2251], ["Ga", "2e", 0.7985, 0.25, 0.0269]], "relaxed_in": "r²SCAN", "starting_structure": "a calculated one from the Alexandria database"}, "values": {"mean_charges_e": {"Mg": 1.47, "Pd": -2.75, "Ga": -2.02}, "charges_of_unlike_sites_e": {"Mg1": 1.48, "Mg2": 1.45, "Mg3": 1.48, "Mg4": 1.52, "Mg5": 1.54, "Mg6": 1.35, "Ga1": -1.76, "Ga2": -1.52, "Ga3": -2.79}, "mean_basin_volumes_Å3": {"Mg": 7.2, "Pd": 37.2, "Ga": 34.8}}, "ground_state": {"method": "r²SCAN", "program": "our DFT code", "energy_above_hull_meV_per_atom": 49, "magnetic_order": "none"}, "run_times": {"this_property": ["Our DFT code, r²SCAN single point with Bader charges (20 atoms, 240 k-points): 51 s on 16 vCPUs (Intel Xeon)."]}}